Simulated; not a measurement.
{"formula": "FeAlF6", "space_group": "R-3", "property": "magnetic ground state among collinear orders", "method": {"name": "r²SCAN+U (U = 2.5 eV on Fe)", "program": "dft", "known_error": "On oxides and halides with a U in our tests, it told rightly whether a magnet has a net moment or is an antiferromagnet in 158 of 184, missed measured ordered moments by 0.3 μB on average, and gave an order to 10 of 11 that really have none. Its competing phases and elements may have used one too. Put on one zero, their energies agreed within 0.13 meV per atom in nine of ten, but about one magnetic run in fifty ended in another state."}, "notes": ["The moments are spins alone, and a site's is that within a sphere whose radius is about 0.4 of its atom's shortest bond.", "In our tests on five chlorides and bromides, the gap in r²SCAN with a U was up to 1.5 eV too narrow. We have tested no fluoride, whose gap may be several eV too narrow."], "caution": "Some of these results are doubtful; see the notes after them.", "values": {"magnetic_order": "antiferromagnetic", "kind_of_order_is_decided_in_this_method": true, "net_moment_μB_per_formula_unit": 0.0, "site_moments_μB": {"Fe": [4.13, -4.13], "F": [0.08, -0.08]}, "list_of_orders": [{"order": "the ground state's order (spins opposed in none of the Fe–Fe pairs at 4.99 Å and all at 5.20 Å)", "energy_meV_per_magnetic_atom": -2.3}, {"order": "spins opposed in 2/3 of the Fe–Fe pairs at 4.99 Å and 2/3 at 5.20 Å", "energy_meV_per_magnetic_atom": -2.1}, {"order": "spins opposed in 2/3 of the Fe–Fe pairs at 4.99 Å and 1/3 at 5.20 Å", "energy_meV_per_magnetic_atom": -1.3}, {"order": "parallel spins", "energy_meV_per_magnetic_atom": 0}]}, "structure": {"cell": {"a": 4.987, "c": 12.973}, "sites": [["Fe", "3a", 0, 0, 0], ["Al", "3b", 0, 0, 0.5], ["F", "18f", 0.013, 0.4046, 0.247]], "relaxed_in": "r²SCAN+U (U = 2.5 eV on Fe)", "starting_structure": "a calculated one from the Alexandria database"}, "ground_state": {"method": "r²SCAN+U", "program": "dft", "energy_above_hull_meV_per_atom": 13}, "notes_on_the_results": {"notes": ["By their coarse meshes of k-points, the list's energies can be several meV off.", "Spins are parallel out to 4.99 Å, and opposed in all of the Fe–Fe pairs at 5.20 Å and in all at 7.20 Å. The spins form alternating (001) layers, 4.3 Å apart.", "This is the lowest state found from five collinear starts. The list's distances and energies, per Fe, are from rougher runs with fewer k-points, on the structure relaxed from parallel spins. With the full k-points, and relaxed only where that promised a gain, this state lies 2.3 meV per Fe below parallel spins. Relaxing this order promised next to no gain, so its structure is the one to which the parallel start relaxed. The list leaves out the state without moments, which lies at +3601."]}}